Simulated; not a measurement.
{"material": "amorphous SiO₂/largely crystalline HfO₂ with an oxide layer of 50% Ag and 50% Ge", "family": "dipole layers between amorphous silica and largely crystalline hafnia", "design": {"dopant": "Ag", "codopant": "Ge", "share": 50}, "added_cations_1e14_per_cm2": {"Ag": 3.63, "Ge": 3.63}, "method": "Learned potentials made this structure. NEP89 quenched the two films, and PET-MAD relaxed them, and then, with every mass set to 25 u, melted the middle of the stack at 5000 K, held it at 3200 K for 4.5 ps, cooled it to 1400 K in 9 ps and then to 100 K, and relaxed it. r²SCAN at 500 eV (PAW, Γ point, dipole correction) then relaxed it for up to 12 steps, towards 0.12 eV/Å. Atoms tagged 0 stayed where the potentials put them, and those tagged 2 moved as one body. The undoped stacks' and crystalline oxides' values were calculated beforehand in the DFT code, with the same PAW files. A threshold shift is the vacuum step of a blank, which is the same stack with a layer of HfO₂, less this stack's.", "check_against_measurements": "This method missed its check: for six elements, differences between mean shifts were 0.32 V off, where 0.25 was allowed and predicting no change gives 0.44. That supports a large change's direction, and not its size. The other quantities are unchecked. No measured shift was compared for Ag. No measured shift was compared for Ge.", "limits": "There is no silicon channel, gate metal or fixed charge, and the layer was put at the interface by hand. The potentials have no explicit long-range electrostatics. PET-MAD's energies favour large dipoles more than r²SCAN's do, so it probably exaggerates differences between layers. The slab's free faces can set its gap. The melt's height is fixed by an assumed volume for each oxide, which the added thickness mostly repeats.", "note": "This is one small glass. Its step scatters from glass to glass by 0.6 to 1.2 V, depending on the layer, so only the mean of many is a prediction. A state's shares are as the DFT code divides it among the atoms, and another division would give other shares.", "zero_of_the_shifts": "The blank only adds HfO₂ to HfO₂, which should shift nothing, yet its vacuum step lies 0.26 ± 0.05 V from that of the stack with no layer, for an unknown cause. So the zero of these shifts is unsure by about that much, and those from the blank were mostly more negative than the measured ones.", "threshold_shift_of_all_cells_V": {"mean": -0.768, "standard_error": 0.079, "cells": 123, "mean_from_the_stack_with_no_layer": -0.512}, "r2SCAN": {"vacuum_step_hafnia_less_silica_eV": -0.67, "slab_gap_eV": 2.439, "highest_filled_state_shares": {"O": 0.42, "Si": 0.0, "Hf": 0.04, "Ag": 0.54, "Ge": 0.0}, "lowest_empty_state_shares": {"O": 0.52, "Si": 0.04, "Hf": 0.09, "Ag": 0.29, "Ge": 0.07}, "threshold_shift_V": -0.953, "largest_force_left_eV_per_angstrom": 0.104, "dopants": {"Ag": {"effective_coordination_number": 2.67, "oxygen_bond_angstrom": 2.213, "share_of_its_oxygens_on_Si": 0.33, "share_of_its_oxygens_on_Hf": 0.78}, "Ge": {"effective_coordination_number": 3.98, "oxygen_bond_angstrom": 1.748, "share_of_its_oxygens_on_Si": 0.53, "share_of_its_oxygens_on_Hf": 0.4}}, "Si_O_Si_bridges": 43, "oxygens_on_one_Si": 10, "O_O_bonds": 0}, "structure_from_the_learned_potentials": {"cell_angstrom": [10.5, 10.5, 29.0], "elements": "O Si O Si O O O Si Si Si Si O O O O O O O Si O O O O O O O O Si Si O O O Si Si Si Si O O O O O Si O Si Si O O Si O O O Si Si Si O O Si O O O O O O O O O O Si Si O O Si O O O O Hf O Hf O Hf O O O O O O O Hf O O O O Hf O Hf Hf Hf Hf Hf O O O O O O O O Hf Hf O O O O O O O O Hf Hf O O Hf O Hf O O Hf O Hf O Hf O O Hf O Hf O Hf Hf O Hf O O Ag O Ag O O Ge O O O Ge O O O Ag O Ge Ge Ag", "tags": "111000110111011110001100110111010010110011110001111000000001000001000001122112111111121221121221221122221211112111222112122222222112112122121122111111111111111111", "positions_angstrom": [[2.18, 7.984, 14.082], [2.84, 1.523, 12.708], [6.141, 2.925, 9.3], [8.991, 2.382, 6.521], [5.299, 9.043, 7.42], [9.316, 6.219, 5.435], [1.39, 2.002, 13.371], [8.898, 1.775, 11.785], [4.609, 7.704, 8.003], [2.181, 5.212, 11.429], [5.882, 4.318, 10.043], [1.682, 10.087, 10.24], [9.418, 9.768, 7.782], [10.112, 0.745, 11.441], [7.044, 5.399, 9.858], [2.651, 6.72, 11.042], [4.48, 5.049, 9.626], [3.86, 3.095, 8.308], [1.38, 1.75, 6.88], [6.755, 5.609, 5.427], [0.412, 9.021, 12.452], [4.652, 7.74, 9.609], [10.026, 8.776, 5.434], [5.055, 3.831, 6.168], [5.732, 3.919, 11.613], [9.617, 5.378, 9.914], [8.08, 2.36, 7.875], [4.154, 7.362, 11.088], [9.725, 4.905, 11.471], [9.337, 3.346, 11.717], [10.437, 7.407, 7.632], [8.152, 1.432, 13.22], [5.292, 5.45, 6.101], [2.692, 6.386, 6.452], [2.588, 0.792, 9.635], [8.342, 5.941, 9.061], [5.096, 6.398, 12.012], [0.713, 5.158, 12.062], [0.071, 2.704, 6.793], [8.96, 0.892, 5.816], [2.067, 4.34, 10.044], [0.317, 9.831, 11.068], [8.772, 5.959, 12.255], [0.698, 8.657, 13.993], [9.948, 10.167, 6.284], [8.339, 5.241, 7.62], [8.464, 3.611, 5.602], [7.229, 1.748, 9.09], [7.889, 1.52, 10.54], [10.189, 7.444, 14.458], [4.086, 2.223, 13.433], [4.161, 2.634, 6.786], [5.199, 0.071, 7.935], [8.218, 5.172, 6.001], [0.951, 0.298, 6.282], [2.693, 2.35, 6.114], [10.4, 7.28, 6.002], [2.547, 5.174, 7.545], [3.906, 0.121, 8.913], [10.047, 8.789, 10.109], [8.208, 7.57, 8.901], [5.4, 6.366, 7.468], [3.919, 6.022, 5.418], [6.625, 0.3, 8.642], [1.715, 1.569, 8.443], [2.904, 1.629, 11.044], [4.995, 1.237, 6.809], [9.597, 8.398, 8.632], [3.162, 4.442, 8.873], [3.12, 7.67, 7.346], [1.366, 6.71, 5.6], [4.876, 4.89, 12.599], [5.27, 4.54, 18.017], [1.847, 9.806, 23.578], [1.848, 6.308, 23.582], [6.207, 6.168, 16.128], [3.971, 4.66, 19.476], [1.846, 2.806, 23.579], [6.649, 9.903, 18.079], [10.415, 8.126, 17.665], [4.09, 1.031, 19.458], [5.26, 1.131, 17.818], [1.948, 1.887, 16.179], [5.412, 6.357, 19.913], [6.928, 10.157, 15.823], [4.252, 4.559, 21.569], [7.788, 4.637, 17.94], [9.502, 4.564, 21.568], [2.998, 8.057, 23.154], [8.152, 9.768, 19.344], [5.473, 9.912, 19.87], [9.506, 8.056, 21.569], [9.79, 1.852, 15.365], [2.995, 1.057, 23.151], [6.773, 1.059, 21.765], [6.378, 8.185, 15.545], [0.412, 9.806, 22.049], [5.663, 6.308, 22.053], [7.92, 1.386, 15.46], [9.586, 8.072, 19.395], [9.499, 1.063, 21.566], [1.527, 4.559, 21.764], [9.538, 9.81, 23.517], [9.536, 2.811, 23.518], [8.418, 5.164, 14.828], [9.54, 6.308, 23.524], [5.508, 4.701, 14.056], [0.083, 1.049, 17.958], [1.142, 2.668, 17.995], [9.367, 4.663, 19.408], [6.777, 4.56, 21.763], [6.827, 3.09, 15.91], [0.214, 2.819, 19.902], [0.114, 6.271, 19.962], [4.248, 1.058, 21.568], [7.099, 6.308, 23.582], [4.289, 9.809, 23.526], [8.168, 2.798, 19.633], [6.687, 2.924, 18.284], [8.244, 1.059, 23.15], [7.478, 8.096, 17.342], [4.289, 6.306, 23.522], [8.248, 8.057, 23.153], [1.532, 8.058, 21.763], [2.995, 4.556, 23.153], [7.096, 2.81, 23.58], [6.779, 8.057, 21.764], [5.659, 2.809, 22.052], [7.098, 9.807, 23.579], [9.325, 0.989, 19.462], [7.466, 7.743, 13.998], [5.66, 9.807, 22.054], [0.085, 9.825, 20.015], [5.4, 2.763, 19.93], [0.41, 2.809, 22.05], [2.804, 0.006, 13.317], [8.246, 4.559, 23.152], [1.524, 1.058, 21.762], [3.939, 8.073, 19.424], [0.412, 6.309, 22.053], [2.943, 2.823, 18.975], [6.623, 6.341, 18.232], [4.254, 8.064, 21.572], [4.286, 2.808, 23.521], [4.314, 1.656, 15.667], [5.142, 8.216, 17.84], [10.499, 6.214, 16.787], [4.698, 8.794, 14.755], [2.984, 6.334, 19.118], [0.879, 1.285, 14.917], [0.584, 10.0, 14.931], [2.999, 9.872, 19.14], [7.84, 1.244, 17.599], [6.761, 4.751, 15.27], [8.172, 6.516, 19.477], [3.27, 4.626, 12.483], [4.13, 8.751, 11.905], [6.052, 1.703, 13.065], [0.068, 4.283, 17.754], [3.532, 8.956, 13.522], [8.757, 6.613, 13.851], [1.478, 9.6, 17.556]]}, "structure_after_r2SCAN": {"cell_angstrom": [10.5, 10.5, 29.0], "elements": "O Si O Si O O O Si Si Si Si O O O O O O O Si O O O O O O O O Si Si O O O Si Si Si Si O O O O O Si O Si Si O O Si O O O Si Si Si O O Si O O O O O O O O O O Si Si O O Si O O O O Hf O Hf O Hf O O O O O O O Hf O O O O Hf O Hf Hf Hf Hf Hf O O O O O O O O Hf Hf O O O O O O O O Hf Hf O O Hf O Hf O O Hf O Hf O Hf O O Hf O Hf O Hf Hf O Hf O O Ag O Ag O O Ge O O O Ge O O O Ag O Ge Ge Ag", "tags": "111000110111011110001100110111010010110011110001111000000001000001000001122112111111121221121221221122221211112111222112122222222112112122121122111111111111111111", "positions_angstrom": [[2.295, 8.219, 14.104], [2.962, 1.685, 12.578], [6.132, 2.915, 9.331], [8.991, 2.382, 6.521], [5.299, 9.043, 7.42], [9.316, 6.219, 5.435], [1.523, 2.213, 13.173], [8.989, 1.873, 11.699], [4.609, 7.704, 8.003], [2.198, 5.283, 11.411], [5.887, 4.327, 10.054], [1.738, 10.123, 10.223], [9.418, 9.768, 7.782], [10.196, 0.843, 11.355], [7.062, 5.387, 9.858], [2.663, 6.788, 11.011], [4.489, 5.045, 9.613], [3.86, 3.095, 8.308], [1.38, 1.75, 6.88], [6.755, 5.609, 5.427], [0.505, 9.112, 12.396], [4.682, 7.75, 9.598], [10.026, 8.776, 5.434], [5.055, 3.831, 6.168], [5.767, 4.004, 11.638], [9.67, 5.409, 9.834], [8.08, 2.36, 7.875], [4.162, 7.432, 11.081], [9.767, 5.015, 11.411], [9.358, 3.458, 11.636], [10.437, 7.407, 7.632], [8.268, 1.554, 13.139], [5.292, 5.45, 6.101], [2.692, 6.386, 6.452], [2.618, 0.828, 9.611], [8.342, 5.941, 9.061], [5.102, 6.472, 11.999], [0.735, 5.245, 12.046], [0.071, 2.704, 6.793], [8.96, 0.892, 5.816], [2.072, 4.38, 10.046], [0.361, 9.898, 11.018], [8.866, 6.188, 12.083], [0.805, 8.873, 13.957], [9.948, 10.167, 6.284], [8.339, 5.241, 7.62], [8.464, 3.611, 5.602], [7.228, 1.752, 9.086], [7.945, 1.551, 10.503], [10.304, 7.638, 14.378], [4.227, 2.377, 13.268], [4.161, 2.634, 6.786], [5.199, 0.071, 7.935], [8.218, 5.172, 6.001], [0.951, 0.298, 6.282], [2.693, 2.35, 6.114], [10.4, 7.28, 6.002], [2.547, 5.174, 7.545], [3.906, 0.121, 8.913], [10.07, 8.842, 10.087], [8.208, 7.57, 8.901], [5.4, 6.366, 7.468], [3.919, 6.022, 5.418], [6.625, 0.3, 8.642], [1.715, 1.569, 8.443], [3.007, 1.733, 10.925], [4.995, 1.237, 6.809], [9.597, 8.398, 8.632], [3.162, 4.442, 8.873], [3.12, 7.67, 7.346], [1.366, 6.71, 5.6], [4.882, 4.969, 12.606], [5.645, 4.952, 17.761], [2.227, 10.258, 23.288], [2.228, 6.761, 23.292], [6.47, 6.549, 15.905], [4.328, 5.091, 19.193], [2.226, 3.258, 23.288], [7.003, 10.295, 17.858], [10.757, 8.591, 17.35], [4.446, 1.478, 19.192], [5.619, 1.544, 17.568], [2.23, 2.17, 15.914], [5.768, 6.811, 19.627], [7.176, 10.516, 15.618], [4.632, 5.011, 21.278], [8.163, 5.047, 17.672], [9.882, 5.016, 21.277], [3.378, 8.509, 22.864], [8.529, 10.15, 19.091], [5.843, 10.344, 19.601], [9.886, 8.508, 21.279], [10.019, 2.225, 15.145], [3.375, 1.509, 22.861], [7.153, 1.511, 21.475], [6.601, 8.564, 15.375], [0.792, 10.259, 21.758], [6.043, 6.76, 21.763], [8.168, 1.736, 15.293], [9.97, 8.495, 19.1], [9.879, 1.515, 21.276], [1.907, 5.011, 21.474], [9.919, 10.263, 23.226], [9.917, 3.263, 23.228], [8.504, 5.377, 14.548], [9.92, 6.76, 23.234], [5.481, 4.861, 14.086], [0.415, 1.475, 17.68], [1.502, 3.073, 17.724], [9.766, 5.093, 19.111], [7.157, 5.012, 21.472], [7.052, 3.406, 15.759], [0.61, 3.26, 19.609], [0.509, 6.705, 19.66], [4.629, 1.51, 21.278], [7.48, 6.76, 23.291], [4.67, 10.261, 23.236], [8.561, 3.228, 19.375], [7.06, 3.337, 18.057], [8.624, 1.511, 22.86], [7.817, 8.47, 17.098], [4.67, 6.758, 23.232], [8.629, 8.51, 22.862], [1.912, 8.51, 21.472], [3.375, 5.008, 22.862], [7.476, 3.262, 23.289], [7.16, 8.509, 21.474], [6.039, 3.262, 21.762], [7.478, 10.259, 23.289], [9.675, 1.388, 19.182], [7.639, 8.061, 13.793], [6.04, 10.259, 21.763], [0.468, 10.258, 19.719], [5.765, 3.2, 19.662], [0.79, 3.261, 21.759], [2.901, 0.186, 13.204], [8.627, 5.011, 22.862], [1.904, 1.51, 21.472], [4.307, 8.495, 19.14], [0.792, 6.761, 21.762], [3.32, 3.254, 18.678], [7.017, 6.739, 17.992], [4.634, 8.516, 21.281], [4.666, 3.26, 23.23], [4.581, 1.873, 15.516], [5.473, 8.667, 17.531], [10.965, 6.636, 16.601], [4.877, 9.135, 14.629], [3.358, 6.764, 18.8], [1.069, 1.544, 14.754], [0.669, 10.278, 14.787], [3.382, 10.306, 18.9], [8.184, 1.605, 17.409], [6.88, 5.05, 15.118], [8.558, 6.927, 19.224], [3.279, 4.711, 12.472], [4.157, 8.843, 11.845], [6.161, 1.747, 12.961], [0.451, 4.682, 17.447], [3.637, 9.154, 13.47], [8.877, 6.871, 13.678], [1.865, 10.014, 17.361]]}, "run_times": ["melt and quench of 2 cells with the learned potential PET-MAD, 64 runs (162 atoms): 2,078 to 6,622 s each on 4 vCPUs (AMD EPYC, Intel Xeon).", "r²SCAN relaxation, 127 runs (162 atoms): 109 to 910 s each on 16 vCPUs (AMD EPYC, Intel Xeon).", "HSE06 single point, 3 runs (162 atoms): 580 to 706 s each on 16 vCPUs (AMD EPYC)."]}